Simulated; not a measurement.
{"series": "Core levels after a step on β-Si₃N₄(0001) with 6.0 NH₂ and 6.0 NH per nm²: MCl₄ binds at N–H and loses Cl as HCl", "what_changes": "the central atom M", "about": "These values are gathered from the members' own records, and the series may have further members that aren't given here. A pair of members is compared in the methods that have both. The methods disagree on it if two put it in opposite orders, each by more than any stated margin, and it's otherwise too close to tell if one is within that margin. Signs are counted likewise. A percentage is null where the mean size is within the margin. Agreement between methods doesn't show that they're right.", "quantities": [{"quantity": "Cl 2p3/2 binding energy from the clean face's vacuum level, in eV", "methods_and_checks": ["Plane-wave PAW DFT in VASP 6.6.1, as the difference of total energies with and without a core hole, corrected on a surface for the hole's periodic images. Each functional takes the same structure, which r²SCAN+rVV10 in our DFT code relaxed, mostly from a learned potential's proposal. Each element's binding energies are tied to one measured line, so the functionals' agreement on their size shows little, and it's their changes between members that test them. The runs have a frozen core, and on our test molecules r²SCAN's 2p shifts of Al, Si, P and S were on average 6 to 7% larger than all-electron PySCF's, by up to 0.6 eV, and some metals' were off by as large a share or more. A small shift whose initial- and final-state parts nearly cancel can be off by a larger one. A member with unlike atoms of an element gives the sort that its note names. Unless the quantity names an element, that atom can be of another element from one member to the next, as the one that binds comes first. Outside metals each face has its own zero, its vacuum level, so a change of binding energy between faces includes that of their potentials, and spectra wouldn't show it as it stands. Members can differ in their site and coverage, and their own records have the known errors."], "members": [{"member": "Hf", "note": "2p3/2 of Cl in Cl3Hf, bonded to Hf; the mean of 2 at 201.58 and 1 at 202.13 in r²SCAN; its sort is unchecked against measurements", "r²SCAN": 201.76, "HSE06": 201.75, "PBEsol": 201.83}, {"member": "Si", "note": "2p3/2 of Cl in Cl3Si, bonded to Si; its sort is unchecked against measurements", "r²SCAN": 204.57, "HSE06": 204.57, "PBEsol": 204.52}, {"member": "Zr", "note": "2p3/2 of Cl in Cl3Zr, bonded to Zr; the mean of 2 at 201.53 and 1 at 202.04 in r²SCAN; its own record has a doubt; its sort is unchecked against measurements", "r²SCAN": 201.7, "HSE06": 201.7, "PBEsol": 201.77}], "agreement": {"margin": 0.1, "all methods": {"on_each_member's_sign": {"agree": 3, "disagree": 0}, "on_each_pair's_order": {"agree": 2, "disagree": 0, "too_close_to_tell": 1}}, "HSE06 against r²SCAN": {"on_each_member's_sign": {"agree": 3, "disagree": 0}, "on_each_pair's_order": {"agree": 2, "disagree": 0, "too_close_to_tell": 1}, "mean_difference": -0.00333, "mean_absolute_difference_as_percent_of_the_mean_size": 0.0, "mean_absolute_difference_in_changes_between_members_as_percent_of_their_mean_size": 0.3}, "PBEsol against r²SCAN": {"on_each_member's_sign": {"agree": 3, "disagree": 0}, "on_each_pair's_order": {"agree": 2, "disagree": 0, "too_close_to_tell": 1}, "mean_difference": 0.03, "mean_absolute_difference_as_percent_of_the_mean_size": 0.0, "mean_absolute_difference_in_changes_between_members_as_percent_of_their_mean_size": 4.2}}}, {"quantity": "shift from the substrate's own line, of a surface atom that the species has changed, in eV", "methods_and_checks": ["Plane-wave PAW DFT in VASP 6.6.1, as the difference of total energies with and without a core hole, corrected on a surface for the hole's periodic images. Each functional takes the same structure, which r²SCAN+rVV10 in our DFT code relaxed, mostly from a learned potential's proposal. Each element's binding energies are tied to one measured line, so the functionals' agreement on their size shows little, and it's their changes between members that test them. The runs have a frozen core, and on our test molecules r²SCAN's 2p shifts of Al, Si, P and S were on average 6 to 7% larger than all-electron PySCF's, by up to 0.6 eV, and some metals' were off by as large a share or more. A small shift whose initial- and final-state parts nearly cancel can be off by a larger one. A member with unlike atoms of an element gives the sort that its note names. Unless the quantity names an element, that atom can be of another element from one member to the next, as the one that binds comes first. Outside metals each face has its own zero, its vacuum level, so a change of binding energy between faces includes that of their potentials, and spectra wouldn't show it as it stands. Members can differ in their site and coverage, and their own records have the known errors."], "members": [{"member": "Hf", "note": "1s of surface N bonded to 2 Si, and to Hf of the species; its sort is unchecked against measurements", "r²SCAN": -0.52, "HSE06": -0.5, "PBEsol": -0.47}, {"member": "Si", "note": "1s of surface N bonded to H and Si, and to Si of the species; its sort is unchecked against measurements", "r²SCAN": 1.26, "HSE06": 1.27, "PBEsol": 1.2}, {"member": "Zr", "note": "1s of surface N bonded to 2 Si, and to Zr of the species; its own record has a doubt; its sort is unchecked against measurements", "r²SCAN": -0.51, "HSE06": -0.49, "PBEsol": -0.45}], "agreement": {"margin": 0.1, "all methods": {"on_each_member's_sign": {"agree": 3, "disagree": 0}, "on_each_pair's_order": {"agree": 2, "disagree": 0, "too_close_to_tell": 1}}, "HSE06 against r²SCAN": {"on_each_member's_sign": {"agree": 3, "disagree": 0}, "on_each_pair's_order": {"agree": 2, "disagree": 0, "too_close_to_tell": 1}, "mean_difference": 0.0167, "mean_absolute_difference_as_percent_of_the_mean_size": 2.2, "mean_absolute_difference_in_changes_between_members_as_percent_of_their_mean_size": 0.6}, "PBEsol against r²SCAN": {"on_each_member's_sign": {"agree": 3, "disagree": 0}, "on_each_pair's_order": {"agree": 2, "disagree": 0, "too_close_to_tell": 1}, "mean_difference": 0.0167, "mean_absolute_difference_as_percent_of_the_mean_size": 7.4, "mean_absolute_difference_in_changes_between_members_as_percent_of_their_mean_size": 6.7}}}]}